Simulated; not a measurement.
{"formula": "SrCu2Ga2Al", "space_group": "Cmcm", "property": "Bader charges", "method": {"name": "r²SCAN, with Bader's analysis of the density", "program": "our DFT code", "known_error": "In our tests on over 100 crystals, our DFT code's and VASP's mean charges of an element differed by 0.01 e in the median, and by about 0.3 e at most, in perchlorates, where our DFT code's match a calculation with all the electrons."}, "notes": ["A Bader charge is not an oxidation state: in a salt it's usually smaller, and in an alloy it also counts how the atoms share the space.", "Our own script averages the atoms' charges, and gives any maximum of the density on a bond between two like atoms of a non-metal or metalloid to those atoms.", "Electrons between the atoms, as in an electride, count as an atom's unless the density has a maximum there."], "values": {"mean_charges_e": {"Sr": 1.32, "Cu": -0.63, "Ga": -0.51, "Al": 0.97}, "mean_basin_volumes_Å3": {"Sr": 19.6, "Cu": 16.7, "Ga": 21.2, "Al": 12.2}}, "structure": {"cell": {"a": 10.387, "b": 8.093, "c": 5.122}, "sites": [["Sr", "4c", 0, 0.1612, 0.25], ["Cu", "8e", 0.2963, 0, 0], ["Ga", "8g", 0.1916, 0.7767, 0.25], ["Al", "4c", 0, 0.57, 0.25]], "relaxed_in": "r²SCAN", "starting_structure": "a calculated one from the Open Quantum Materials Database"}, "ground_state": {"method": "r²SCAN", "program": "our DFT code", "energy_above_hull_meV_per_atom": 46, "magnetic_order": "none"}, "run_times": {"this_property": ["Our DFT code, r²SCAN single point with Bader charges (12 atoms, 448 k-points): 15 s on 16 vCPUs (AMD EPYC)."]}}